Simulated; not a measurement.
{"formula": "AlNbO4", "space_group": "C2/m", "property": "a calculation that gave no result", "of": {"calculation": "a search for hops in a learned potential", "settings": {"ion": "Al", "by": "interstitial"}}, "method": {"name": "a search for hops in a learned potential, for the crystal as relaxed in r²SCAN", "program": "UPET 0.3.1, and the DFT code"}, "notes": ["The remaining notes are on the crystal's structure and ground state.", "In a wide-gap oxide of Ti, V, Nb, Ta, Mo or W, the gap in r²SCAN is typically 0 to 15% below the measured edge of absorption, by our tests."], "structure": {"cell": {"a": 12.135, "b": 3.766, "c": 6.482, "beta": 107.77}, "sites": [["Al", "4i", 0.2021, 0, 0.3235], ["Nb", "4i", 0.1047, 0, 0.7369], ["O", "4i", 0.0572, 0, 0.3624], ["O", "4i", 0.1409, 0, 0.0265], ["O", "4i", 0.2631, 0, 0.6418], ["O", "4i", 0.3575, 0, 0.2964]], "relaxed_in": "r²SCAN", "starting_structure": "a calculated one from the Materials Project"}, "ground_state": {"method": "r²SCAN", "program": "dft", "energy_above_hull_meV_per_atom": 0, "magnetic_order": "none"}, "notes_on_the_results": {"notes": ["No barrier is given for interstitial Al, since the search in the learned potential failed to reach the saddle of a hop that may decide the barrier, and a second search, in PET-OMat, gave no sound path either. So DFT had no sound path to calculate. The search ran in the learned potential PET-MAD, in a supercell of 72 atoms that repeats every 9.3 Å, with the crystal's lattice held. The interstitial and its saddles were then relaxed again in a cell of 288 atoms (14.8 Å), whose energies are given. The potential has no notion of charge. The interstitial can rest in several forms. Form A is at (0.19, 0.50, 0.02), with 5 O at 1.79 to 1.88 Å. Form B, which is 0.32 eV higher, is at (0.57, 0.00, 0.38), with 5 O at 1.81 to 1.85 Å. Form C, which is 0.77 eV higher, is at (0.09, 0.50, 0.17), with 5 O at 1.83 to 1.91 Å and 2 Al at 2.51 Å. Energies are counted from the interstitial's lowest form. The interstitial's lowest hops are one from form B to form B, of 2.58 Å along [1 0 −2], with its saddle at 1.39 eV; one from form B to form C, of 1.45 Å in the ac plane, at 1.43 eV; one from form C to form C, of 2.59 Å along [102], at 1.56 eV; one from form A to form C, of 1.74 Å in the ac plane, at 1.60 eV; one from form A to form A, of 2.51 Å, at 2.27 eV. Of 14 candidate hops, 6 were followed to a saddle, and 1 of those proved to be several hops in a row. As the potential relaxes them, without DFT, the hops that it followed to a saddle cross the crystal along c at 1.56 eV, which is at best an upper limit. That figure doesn't count as a value. Halfway along, and roughly relaxed by the potential in the smaller cell, 2 hops whose saddles weren't reached lie at 1.40 eV and 1.48 eV. The search broke down there, so that is no result. Their bands had their highest images at 13.16 eV and 45.25 eV when given up, which is no result either. The search was then repeated with PET-OMat as the potential. As the potential relaxes them, without DFT, the hops that it followed to a saddle cross the crystal along c at 1.44 eV, which is at best an upper limit. That figure doesn't count as a value. Halfway along, and roughly relaxed by the potential in the smaller cell, one hop whose saddle wasn't reached lies at 0.11 eV (though its saddle is probably over 0.40). The search broke down there, so that is no result. Its band had its highest image at 54.25 eV when given up, which is no result either. Every barrier, place, length and energy here, but the perfect crystal's, comes from structures that the learned potential relaxed and DFT didn't. Fixed settings of the search for hops, unless a run says otherwise: BFGS relaxes the defect's forms to 0.015 eV/Å or for 150 steps, whichever comes first. A band starts with 5 to 9 images between its ends, and has springs of 1 eV/Å² and the improved tangent. FIRE moves it to 0.3 eV/Å or for 25 steps, and then, with its top image climbing and looser limits for the others, to 0.04 eV/Å or for 80 steps. A band that passes a resting place is split there. A top image that hasn't settled is then moved on its own, by BFGS. A hop is given up if its ends relax to other places, if over 0.12 eV/Å is left on its top image, or if an atom jumps over 2.2 Å between images. In a larger cell BFGS relaxes each form and saddle to 0.01 eV/Å or for 110 steps, with a saddle kept from moving along its band. Any band still running 120 minutes into the search is stopped, and so is any relaxation at 180 minutes. Within one search, any second potential only recalculates the energies, with no atom moved, and its figures aren't given here."]}, "run_times": {"this_calculation": ["The learned potential PET-MAD, relaxations and nudged elastic bands for an interstitial's hops (73 atoms, at least 6 paths, minima and saddles relaxed again with 289 atoms): 36 min on 16 vCPUs (AMD EPYC).", "The learned potential PET-OMat, relaxations and nudged elastic bands for an interstitial's hops (73 atoms, at least 6 paths, minima and saddles relaxed again with 289 atoms): 43 min on 16 vCPUs (AMD EPYC).", "Together these used 21 vCPU-hours."]}}